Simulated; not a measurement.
{"formula": "La6NiRu2Cl3", "space_group": "C2/m", "property": "plasma frequency and Fermi velocity", "method": {"name": "r²SCAN+rVV10", "program": "The DFT code and BoltzTraP2 26.3.1", "known_error": "In our tests on 28 metals, its plasma frequencies missed the measured ones by 13% in the median and were mostly too high, most of all in the magnets Fe and FeSn, at 1.7 and 2.6 times the measured."}, "notes": ["BoltzTraP2 interpolated the bands from 1430 irreducible k-points. The sums over the Fermi surface are at 300 K, without spin–orbit coupling. The plasma frequency is Drude's, unscreened. All electrons are taken to have one mean free path λ, which isn't calculated. Correlations that make electrons heavier are left out."], "values": {"plasma_frequency_eV": 2.61, "rms_fermi_velocity_1e5_m_per_s": 4.55, "resistivity_times_mean_free_path_1e-16_ohm_m2": 34.2, "lowest_plasma_frequency_eV": 0.72, "highest_plasma_frequency_eV": 3.16, "resistivity_times_mean_free_path_along_best_axis_1e-16_ohm_m2": 23.4, "resistivity_times_mean_free_path_along_worst_axis_1e-16_ohm_m2": 397}, "structure": {"cell": {"a": 7.045, "b": 12.194, "c": 7.943, "beta": 107.15}, "sites": [["La", "4i", 0.2688, 0, 0.7931], ["La", "8j", 0.2374, 0.1686, 0.2063], ["Ni", "2a", 0, 0, 0], ["Ru", "4g", 0, 0.3336, 0], ["Cl", "2d", 0, 0.5, 0.5], ["Cl", "4h", 0, 0.1691, 0.5]], "relaxed_in": "r²SCAN+rVV10", "starting_structure": "a calculated one from the Alexandria database"}, "ground_state": {"method": "r²SCAN+rVV10", "program": "dft", "energy_above_hull_meV_per_atom": 0, "magnetic_order": "none"}, "notes_on_the_results": {"notes": ["The plasma frequency is 3.16 eV along a, 3.15 along b and 0.72 normal to the ab plane, with a root mean square of 2.61. On their own k-mesh, these sums have 0.34 states per eV and atom at the Fermi level.", "The resistivity times λ is 23.4 × 10⁻¹⁶ Ω m² along a, 23.5 along b and 397 normal to the ab plane, with a harmonic mean of 34.2."]}, "run_times": {"this_property": ["r²SCAN+rVV10 single point with band energies, 7 runs (12 atoms, 180 k-points): from 21 s (bands at 191 k-points) to 2.8 min (bands at 1,430 k-points) on 16 vCPUs (Intel Xeon), summing to 7.3 min.", "BoltzTraP2, band interpolation and Boltzmann transport, 4 runs (12 atoms, 5 bands): from 2 s (191 irreducible k-points) to 12 s (1,430 irreducible k-points) on 4 vCPUs (AMD EPYC), summing to 21 s.", "Together these used 2.0 vCPU-hours."]}}